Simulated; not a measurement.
{"formula": "Y4Mo2Si3C3", "space_group": "C2/c", "property": "orbital make-up of the electronic states", "method": {"name": "r²SCAN, with Löwdin's projections of the states", "program": "our DFT code", "known_error": "In our tests on 61 crystals, our DFT code and VASP agreed within 0.05 eV on a centre and 1 point on a share nine times in ten, but another choice of orbitals often changes a share by 10 to 60% of itself, and typically moves a centre by 0.1 eV, or by 0.3 for an early metal's d and 0.7 for a metal's p."}, "notes": ["Our DFT code projects the states on free atoms' orbitals, made orthogonal by Löwdin's method, and our own script averages over energy, so counts and shares are approximate.", "A shell's centre is the mean energy of the middle 80% of its filled states, over all its element's atoms, and its marks are the means around their 10% and 90% points. Its count includes its share of the bonds, so a formally empty shell has one too.", "Energies are from the Fermi level, and states are counted down to −17 eV. A shell may have gaps between its marks, so its centre is a mean and needn't be a level. Weight in a distant band can pull a mark far out, and the centre too.", "Densities of states are of both spins, and are converged to about 5%, except beside narrow peaks and in dips. Those at the Fermi level are averaged over about 0.1 eV, so beside a steep edge they take in its tail.", "The rest of the states lies in shells that aren't named, such as most elements' outer s, or in no orbital, as between the atoms. Most metals' empty p shells aren't projected on, so their neighbours' counts and shares take in part of that weight.", "The d shell of Y is wide enough to take in part of the neighbours' states, so its weight in the filled states and at the Fermi level can be too high."], "structure": {"cell": {"a": 10.14, "b": 5.93, "c": 13.817, "beta": 104.4}, "sites": [["Y", "8f", 0.1184, 0.0752, 0.1059], ["Y", "8f", 0.2098, 0.0894, 0.3939], ["Mo", "8f", 0.0638, 0.4109, 0.9233], ["Si", "4e", 0, 0.8176, 0.25], ["Si", "8f", 0.1193, 0.4678, 0.2481], ["C", "4c", 0.25, 0.25, 0], ["C", "8f", 0.0749, 0.2753, 0.5]], "relaxed_in": "r²SCAN", "starting_structure": "a calculated one from the Open Quantum Materials Database"}, "values": {"filled_shells": {"Y 4d": {"electrons_per_atom": 2.1, "centre_eV": null, "lower_mark_eV": null, "upper_mark_eV": -0.5}, "Mo 4d": {"electrons_per_atom": 5.1, "centre_eV": -3.08, "lower_mark_eV": null, "upper_mark_eV": -0.6}, "Si 3p": {"electrons_per_atom": 2.9, "centre_eV": -3.38, "lower_mark_eV": null, "upper_mark_eV": -1.3}, "C 2p": {"electrons_per_atom": 3.2, "centre_eV": -3.24, "lower_mark_eV": -4.6, "upper_mark_eV": -1.6}}, "states_at_the_fermi_level_per_eV_per_atom": 0.36, "mean_states_per_eV_per_atom_in_ranges_from_the_fermi_level": {"−1.5 to 0 eV": 0.34, "−0.3 to 0 eV": 0.37, "0 to 0.3 eV": 0.31, "0 to 1.5 eV": 0.41}, "shares_at_the_fermi_level_percent": {"Y 4d": 36, "Mo 4d": 31, "Si 3p": 17, "C 2p": 8, "the rest": 8}, "states_at_the_fermi_level_per_eV_per_atom_of_its_element": {"Y 4d": 0.39, "Mo 4d": 0.67, "Si 3p": 0.24, "C 2p": 0.11}}, "ground_state": {"method": "r²SCAN", "program": "our DFT code", "energy_above_hull_meV_per_atom": 78, "magnetic_order": "none"}, "notes_on_the_results": {"notes": ["Part of Y 4d lies far down, among the s bands, which pull its lower mark down to −8.7 eV, and can pull its centre too, which comes out at −2.93 eV, so neither is given as a value.", "Part of Mo 4d lies far down, among the s bands, which pull its lower mark down to −7.2 eV, so that isn't given as a value.", "Part of Si 3p lies far down, among the s bands, which pull its lower mark down to −7.5 eV, so that isn't given as a value.", "Within 1.5 eV of the Fermi level the density of states, per eV and atom and averaged over about 0.1 eV, is highest (0.51) at −0.55 eV. Within 1.5 eV of the Fermi level it is lowest (0.10) at −1.40 eV."]}, "run_times": {"this_property": ["Our DFT code, r²SCAN single point with density of states (24 atoms, 7×7×7 k-mesh, 13×13×13 k-mesh for the density of states): 7.6 min on 16 vCPUs (Intel Xeon)."]}}